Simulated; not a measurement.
{"material": "amorphous SiO₂/largely crystalline HfO₂ with an oxide layer of Ag", "family": "dipole layers between amorphous silica and largely crystalline hafnia", "design": {"dopant": "Ag", "codopant": null, "share": 50}, "added_cations_1e14_per_cm2": {"Ag": 7.26}, "method": "Learned potentials made this structure. NEP89 quenched the two films, and PET-MAD relaxed them, and then, with every mass set to 25 u, melted the middle of the stack at 5000 K, held it at 3200 K for 4.5 ps, cooled it to 1400 K in 9 ps and then to 100 K, and relaxed it. r²SCAN at 500 eV (PAW, Γ point, dipole correction) then relaxed it for up to 12 steps, towards 0.12 eV/Å. Atoms tagged 0 stayed where the potentials put them, and those tagged 2 moved as one body. The undoped stacks' and crystalline oxides' values were calculated beforehand in the DFT code, with the same PAW files. A threshold shift is the vacuum step of a blank, which is the same stack with a layer of HfO₂, less this stack's.", "check_against_measurements": "This method missed its check: for six elements, differences between mean shifts were 0.32 V off, where 0.25 was allowed and predicting no change gives 0.44. That supports a large change's direction, and not its size. The other quantities are unchecked. No measured shift was compared for Ag.", "limits": "There is no silicon channel, gate metal or fixed charge, and the layer was put at the interface by hand. The potentials have no explicit long-range electrostatics. PET-MAD's energies favour large dipoles more than r²SCAN's do, so it probably exaggerates differences between layers. The slab's free faces can set its gap. The melt's height is fixed by an assumed volume for each oxide, which the added thickness mostly repeats.", "note": "This is one small glass. Its step scatters from glass to glass by 0.6 to 1.2 V, depending on the layer, so only the mean of many is a prediction. A state's shares are as the DFT code divides it among the atoms, and another division would give other shares.", "zero_of_the_shifts": "The blank only adds HfO₂ to HfO₂, which should shift nothing, yet its vacuum step lies 0.26 ± 0.05 V from that of the stack with no layer, for an unknown cause. So the zero of these shifts is unsure by about that much, and those from the blank were mostly more negative than the measured ones.", "threshold_shift_of_all_cells_V": {"mean": -0.943, "standard_error": 0.082, "cells": 121, "mean_from_the_stack_with_no_layer": -0.669}, "r2SCAN": {"vacuum_step_hafnia_less_silica_eV": -0.51, "slab_gap_eV": 2.057, "highest_filled_state_shares": {"Si": 0.01, "O": 0.4, "Hf": 0.01, "Ag": 0.58}, "lowest_empty_state_shares": {"Si": 0.04, "O": 0.39, "Hf": 0.02, "Ag": 0.54}, "threshold_shift_V": -1.343, "largest_force_left_eV_per_angstrom": 0.088, "dopants": {"Ag": {"effective_coordination_number": 2.55, "oxygen_bond_angstrom": 2.224, "share_of_its_oxygens_on_Si": 0.77, "share_of_its_oxygens_on_Hf": 0.54}}, "Si_O_Si_bridges": 43, "oxygens_on_one_Si": 10, "O_O_bonds": 0}, "structure_from_the_learned_potentials": {"cell_angstrom": [10.5, 10.5, 28.0], "elements": "Si Si Si O O O O O Si O O O O O O O O O Si O Si O O O Si O O O O O Si O Si O O Si Si O Si Si Si O O O Si O O O Si O O Si O Si Si O O O O O O O O Si O O O Si Si O Si Si Hf O O Hf Hf O Hf O O O O O O Hf O Hf O Hf Hf O O Hf Hf O O O O Hf O O Hf O O O O Hf Hf Hf O Hf O O O O O Hf O O O O O Hf O Hf Hf O Hf O O O Hf O Hf O O O O O Hf O O O O Ag Ag O Ag Ag O Ag Ag Ag Ag O", "tags": "101000110010010110110100101010110101100011110110011011010001100101011000122122212221121222221212122211121121112211112121112121221111222221211121111111111111", "positions_angstrom": [[5.611, 9.519, 10.641], [5.356, 6.507, 5.642], [5.499, 1.655, 8.972], [4.18, 5.397, 5.481], [1.628, 4.806, 5.409], [1.114, 8.47, 7.576], [5.914, 0.282, 9.681], [7.884, 3.555, 11.121], [8.049, 5.33, 5.854], [6.78, 2.412, 8.306], [6.543, 2.097, 15.539], [6.089, 2.103, 5.79], [2.906, 4.525, 7.705], [4.797, 2.589, 10.071], [0.042, 10.028, 5.777], [7.65, 3.963, 13.708], [4.304, 5.154, 9.951], [6.75, 5.894, 5.048], [3.058, 5.523, 8.948], [6.838, 9.6, 11.765], [1.043, 8.726, 5.984], [5.455, 8.224, 9.599], [2.514, 9.02, 5.424], [9.442, 9.755, 8.11], [0.417, 1.212, 9.32], [4.476, 9.098, 7.328], [4.26, 9.67, 11.512], [7.927, 3.803, 6.362], [5.493, 4.02, 12.146], [8.487, 1.21, 6.559], [9.249, 3.537, 10.308], [4.574, 9.137, 14.097], [0.017, 8.71, 8.734], [0.075, 3.804, 11.321], [3.513, 2.834, 5.768], [4.63, 8.168, 15.401], [7.87, 1.152, 15.505], [0.571, 7.324, 5.323], [4.574, 1.642, 6.141], [4.758, 7.742, 8.162], [6.96, 3.32, 12.427], [9.367, 1.802, 15.461], [9.111, 0.538, 12.187], [6.714, 1.694, 12.519], [0.358, 5.767, 5.762], [9.538, 2.037, 9.74], [0.628, 10.061, 9.729], [5.62, 6.753, 7.224], [9.351, 6.058, 8.288], [1.732, 5.089, 9.818], [9.115, 4.787, 9.276], [4.083, 9.208, 5.747], [1.584, 2.212, 9.902], [1.582, 3.677, 10.657], [9.804, 0.37, 6.981], [9.772, 7.366, 9.207], [4.896, 7.964, 5.023], [0.142, 5.61, 7.383], [4.504, 1.344, 7.746], [7.623, 0.022, 14.288], [3.086, 0.709, 13.439], [0.369, 1.413, 7.686], [4.37, 0.25, 5.323], [4.402, 3.864, 10.963], [9.456, 5.36, 5.027], [2.903, 3.656, 11.609], [3.315, 7.041, 8.328], [3.495, 9.694, 12.968], [7.593, 0.305, 12.602], [8.207, 6.273, 7.174], [3.06, 4.377, 6.082], [7.349, 2.369, 6.77], [6.449, 7.369, 17.581], [9.864, 5.124, 22.921], [6.367, 7.931, 22.976], [8.109, 9.978, 18.808], [1.117, 9.082, 22.546], [9.866, 10.374, 22.922], [8.115, 3.832, 22.55], [6.011, 7.294, 15.435], [1.116, 7.613, 21.155], [1.114, 5.088, 20.963], [2.864, 5.125, 22.917], [9.916, 3.676, 19.07], [8.062, 6.028, 17.329], [2.866, 1.249, 21.447], [4.541, 3.468, 17.269], [8.118, 9.082, 22.55], [6.363, 2.682, 22.977], [6.365, 1.246, 21.452], [1.115, 3.833, 22.545], [8.113, 2.361, 21.164], [6.304, 3.708, 19.109], [2.866, 6.499, 21.447], [8.116, 4.746, 18.874], [4.624, 10.338, 20.964], [6.325, 8.902, 19.006], [2.867, 7.935, 22.972], [4.621, 5.089, 20.965], [4.616, 3.832, 22.547], [2.865, 3.666, 19.179], [1.158, 6.11, 17.367], [1.112, 10.004, 18.787], [8.116, 7.612, 21.161], [8.154, 8.552, 17.296], [8.113, 3.206, 17.451], [8.115, 5.085, 20.967], [2.762, 7.365, 17.542], [9.882, 7.384, 17.549], [2.88, 2.256, 17.753], [4.618, 7.613, 21.159], [9.863, 1.246, 21.45], [2.833, 6.2, 19.326], [7.838, 0.622, 17.075], [9.866, 8.93, 19.077], [6.412, 6.208, 19.324], [8.115, 10.336, 20.967], [6.237, 2.275, 17.652], [6.365, 5.123, 22.924], [4.775, 8.842, 16.935], [4.529, 0.977, 17.382], [1.067, 8.618, 17.26], [1.114, 10.338, 20.963], [9.956, 2.273, 17.537], [9.869, 7.934, 22.973], [4.638, 10.059, 18.797], [4.619, 9.082, 22.548], [1.113, 2.361, 21.156], [1.124, 4.803, 18.873], [2.938, 8.931, 18.914], [6.395, 0.956, 19.262], [9.861, 6.197, 19.273], [6.367, 6.496, 21.451], [4.616, 2.363, 21.158], [9.865, 6.497, 21.449], [6.366, 10.372, 22.926], [2.867, 10.375, 22.916], [1.167, 3.365, 17.267], [2.864, 2.685, 22.971], [4.616, 6.279, 17.5], [4.598, 4.862, 18.885], [2.822, 0.956, 19.32], [9.866, 2.684, 22.974], [9.817, 0.959, 19.113], [9.912, 7.053, 15.476], [8.931, 5.423, 14.593], [8.715, 8.651, 14.712], [3.204, 7.409, 15.524], [4.721, 1.576, 14.506], [9.979, 2.433, 13.363], [1.21, 0.864, 17.228], [0.362, 9.927, 12.528], [6.152, 5.096, 15.029], [1.797, 0.598, 15.158], [1.027, 7.86, 14.374], [2.159, 8.798, 12.822]]}, "structure_after_r2SCAN": {"cell_angstrom": [10.5, 10.5, 28.0], "elements": "Si Si Si O O O O O Si O O O O O O O O O Si O Si O O O Si O O O O O Si O Si O O Si Si O Si Si Si O O O Si O O O Si O O Si O Si Si O O O O O O O O Si O O O Si Si O Si Si Hf O O Hf Hf O Hf O O O O O O Hf O Hf O Hf Hf O O Hf Hf O O O O Hf O O Hf O O O O Hf Hf Hf O Hf O O O O O Hf O O O O O Hf O Hf Hf O Hf O O O Hf O Hf O O O O O Hf O O O O Ag Ag O Ag Ag O Ag Ag Ag Ag O", "tags": "101000110010010110110100101010110101100011110110011011010001100101011000122122212221121222221212122211121121112211112121112121221111222221211121111111111111", "positions_angstrom": [[5.56, 9.435, 10.546], [5.356, 6.507, 5.642], [5.499, 1.637, 8.967], [4.18, 5.397, 5.481], [1.628, 4.806, 5.409], [1.114, 8.47, 7.576], [5.868, 0.23, 9.628], [7.844, 3.507, 11.048], [8.049, 5.33, 5.854], [6.78, 2.412, 8.306], [6.224, 1.722, 15.275], [6.089, 2.103, 5.79], [2.906, 4.525, 7.705], [4.762, 2.563, 10.042], [0.042, 10.028, 5.777], [7.634, 3.489, 13.653], [4.296, 5.133, 9.956], [6.75, 5.894, 5.048], [3.056, 5.522, 8.954], [6.812, 9.396, 11.589], [1.043, 8.726, 5.984], [5.502, 8.136, 9.545], [2.514, 9.02, 5.424], [9.442, 9.755, 8.11], [0.42, 1.204, 9.317], [4.476, 9.098, 7.328], [4.171, 9.529, 11.348], [7.927, 3.803, 6.362], [5.484, 3.897, 12.123], [8.487, 1.21, 6.559], [9.238, 3.519, 10.285], [4.3, 8.685, 13.834], [0.017, 8.71, 8.734], [0.051, 3.787, 11.298], [3.513, 2.834, 5.768], [4.31, 7.672, 15.106], [7.559, 0.782, 15.286], [0.571, 7.324, 5.323], [4.574, 1.642, 6.141], [4.758, 7.742, 8.162], [6.909, 3.094, 12.301], [9.074, 1.362, 15.28], [9.051, 0.386, 12.073], [6.631, 1.485, 12.233], [0.358, 5.767, 5.762], [9.534, 2.015, 9.726], [0.636, 10.052, 9.711], [5.62, 6.753, 7.224], [9.351, 6.058, 8.288], [1.719, 5.081, 9.801], [9.107, 4.781, 9.262], [4.083, 9.208, 5.747], [1.579, 2.209, 9.889], [1.56, 3.673, 10.644], [9.804, 0.37, 6.981], [9.77, 7.367, 9.198], [4.896, 7.964, 5.023], [0.142, 5.61, 7.383], [4.504, 1.344, 7.746], [7.382, -0.286, 14.028], [2.778, 0.291, 13.246], [0.369, 1.413, 7.686], [4.37, 0.25, 5.323], [4.374, 3.827, 10.95], [9.456, 5.36, 5.027], [2.879, 3.635, 11.597], [3.315, 7.041, 8.328], [3.274, 9.325, 12.71], [7.522, 0.117, 12.405], [8.207, 6.273, 7.174], [3.06, 4.377, 6.082], [7.349, 2.369, 6.77], [6.092, 6.861, 17.268], [9.488, 4.555, 22.611], [5.991, 7.362, 22.667], [7.733, 9.446, 18.506], [0.741, 8.513, 22.236], [9.49, 9.805, 22.612], [7.738, 3.263, 22.24], [5.661, 6.758, 15.142], [0.74, 7.043, 20.845], [0.738, 4.519, 20.653], [2.488, 4.556, 22.607], [9.567, 3.158, 18.804], [7.704, 5.509, 16.996], [2.49, 0.68, 21.137], [4.176, 2.962, 16.972], [7.741, 8.512, 22.24], [5.986, 2.113, 22.668], [5.988, 0.676, 21.142], [0.739, 3.263, 22.235], [7.737, 1.792, 20.854], [5.926, 3.182, 18.831], [2.49, 5.93, 21.137], [7.752, 4.232, 18.569], [4.248, 9.769, 20.654], [5.957, 8.365, 18.711], [2.49, 7.366, 22.662], [4.245, 4.52, 20.655], [4.24, 3.263, 22.237], [2.502, 3.139, 18.893], [0.782, 5.604, 17.037], [0.752, 9.47, 18.494], [7.74, 7.042, 20.851], [7.784, 8.051, 16.984], [7.754, 2.676, 17.213], [7.738, 4.516, 20.657], [2.386, 6.85, 17.22], [9.521, 6.895, 17.241], [2.518, 1.743, 17.478], [4.242, 7.044, 20.849], [9.487, 0.677, 21.14], [2.452, 5.666, 19.001], [7.427, 0.127, 16.786], [9.501, 8.39, 18.763], [6.049, 5.668, 18.997], [7.739, 9.767, 20.657], [5.865, 1.76, 17.402], [5.989, 4.553, 22.614], [4.445, 8.35, 16.63], [4.167, 0.468, 17.09], [0.711, 8.126, 16.953], [0.738, 9.769, 20.653], [9.622, 1.766, 17.31], [9.492, 7.365, 22.663], [4.276, 9.524, 18.489], [4.243, 8.513, 22.238], [0.737, 1.792, 20.846], [0.76, 4.294, 18.559], [2.583, 8.391, 18.597], [6.023, 0.411, 18.969], [9.486, 5.665, 18.952], [5.991, 5.927, 21.141], [4.24, 1.794, 20.848], [9.489, 5.928, 21.139], [5.99, 9.803, 22.616], [2.491, 9.806, 22.606], [0.817, 2.864, 16.976], [2.487, 2.116, 22.661], [4.24, 5.781, 17.196], [4.228, 4.348, 18.572], [2.453, 0.408, 19.015], [9.49, 2.115, 22.664], [9.444, 0.41, 18.833], [9.626, 6.741, 15.155], [8.721, 5.106, 14.316], [8.512, 8.362, 14.382], [2.859, 6.954, 15.205], [4.413, 1.159, 14.281], [9.884, 2.248, 13.34], [0.844, 0.36, 16.96], [0.201, 9.622, 12.36], [5.971, 4.474, 15.061], [1.442, 0.086, 14.912], [0.81, 7.492, 14.026], [1.99, 8.4, 12.409]]}, "run_times": ["melt and quench of 2 cells with the learned potential PET-MAD, 64 runs (156 atoms): 2,082 to 5,046 s each on 4 vCPUs (AMD EPYC, Intel Xeon).", "r²SCAN relaxation, 124 runs (156 atoms): 103 to 966 s each on 16 vCPUs (AMD EPYC, Intel Xeon).", "HSE06 single point, 4 runs (156 atoms): 426 to 676 s each on 16 vCPUs (AMD EPYC, Intel Xeon)."]}